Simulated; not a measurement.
{"formula": "HfFePt2", "space_group": "I4/mmm", "property": "orbital make-up of the electronic states", "method": {"name": "r²SCAN, with Löwdin's projections of the states", "program": "our DFT code", "known_error": "In our tests on 61 crystals, our DFT code and VASP agreed within 0.05 eV on a centre and 1 point on a share nine times in ten, but another choice of orbitals often changes a share by 10 to 60% of itself, and typically moves a centre by 0.1 eV, or by 0.3 for an early metal's d and 0.7 for a metal's p."}, "notes": ["Our DFT code projects the states on free atoms' orbitals, made orthogonal by Löwdin's method, and our own script averages over energy, so counts and shares are approximate.", "A shell's centre is the mean energy of the middle 80% of its filled states, over all its element's atoms, and its marks are the means around their 10% and 90% points. Its count includes its share of the bonds, so a formally empty shell has one too.", "Energies are from the Fermi level, and states are counted down to −12 eV, or −17 for Hf 5d. A shell may have gaps between its marks, so its centre is a mean and needn't be a level. Weight in a distant band can pull a mark far out, and the centre too.", "Densities of states are of both spins, and are converged to about 5%, except beside narrow peaks and in dips. Those at the Fermi level are averaged over about 0.1 eV, so beside a steep edge they take in its tail.", "The rest of the states lies in shells that aren't named, such as most elements' outer s, or in no orbital, as between the atoms. Most metals' empty p shells aren't projected on, so their neighbours' counts and shares take in part of that weight.", "These states are calculated without spin–orbit coupling, which would split Hf 5d and Pt 5d.", "The remaining notes are on the crystal's structure and ground state.", "r²SCAN puts the magnetic metals Cr, Fe and Co too low in energy beside many of their compounds, so one that has been made can seem unstable, most of all where that element is among its competing phases.", "r²SCAN can give a metal moments that are too large, or that the real one lacks, and can choose the wrong order."], "structure": {"cell": {"a": 3.977, "c": 7.902}, "sites": [["Hf", "2a", 0, 0, 0], ["Fe", "2b", 0, 0, 0.5], ["Pt", "4d", 0, 0.5, 0.25]], "relaxed_in": "r²SCAN", "starting_structure": "a calculated one from the Alexandria database"}, "values": {"filled_shells": {"Hf 5d": {"electrons_per_atom": 3.1, "centre_eV": -3.3, "lower_mark_eV": -6.1, "upper_mark_eV": -0.6}, "Fe 3d": {"electrons_per_atom": 6.6, "centre_eV": -2.91, "lower_mark_eV": -5.1, "upper_mark_eV": -0.8}, "Pt 5d": {"electrons_per_atom": 8.9, "centre_eV": -4.02, "lower_mark_eV": -5.9, "upper_mark_eV": -2.0}}, "states_at_the_fermi_level_per_eV_per_atom": 0.44, "mean_states_per_eV_per_atom_in_ranges_from_the_fermi_level": {"−1.5 to 0 eV": 0.63, "−0.3 to 0 eV": 0.46, "0 to 0.3 eV": 0.45, "0 to 1.5 eV": 0.64}, "shares_at_the_fermi_level_percent": {"Fe 3d": 36, "Hf 5d": 29, "Pt 5d": 14, "the rest": 21}, "states_at_the_fermi_level_per_eV_per_atom_of_its_element": {"Hf 5d": 0.52, "Fe 3d": 0.64, "Pt 5d": 0.12}}, "ground_state": {"method": "r²SCAN", "program": "our DFT code", "energy_above_hull_meV_per_atom": 52, "magnetic_order": "ferromagnetic"}, "notes_on_the_results": {"notes": ["Within 1.5 eV of the Fermi level the density of states, per eV and atom and averaged over about 0.1 eV, is highest (0.92) at +1.45 eV. Within 1.5 eV of the Fermi level it is lowest (0.39) at −0.35 eV."]}, "run_times": {"this_property": ["Our DFT code, r²SCAN single point with density of states (4 atoms, 10×10×10 k-mesh, 19×19×19 k-mesh for the density of states, spin-polarised): 15 s on 16 vCPUs (AMD EPYC)."]}}